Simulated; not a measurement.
{"formula": "LaRhO3", "space_group": "Pnma", "property": "the gap in a hybrid whose exact exchange follows the crystal's screening at every distance", "method": {"name": "a range-separated dielectric-dependent hybrid, starting from the crystal as relaxed in r²SCAN", "program": "dft", "run_in": "DD-RSH-CAM with spin–orbit coupling", "in_general": "DD-RSH-CAM (Chen et al., 2018, Phys. Rev. Materials 2, 073803) has full exact exchange at short range, and at long range a share 1/ε∞, by r²SCAN. Elements beyond Ni bring spin–orbit coupling, except beside some lanthanides. Zero-point motion is omitted. On 37 semiconductors without O or Cu, at measured cells, its mean error was 0.16 eV, and plain HSE06's 0.22. Many oxides' gaps are 0.5 to 1 eV too wide. The DFT code gives the permittivity, the screening and the levels. Our own scripts fit the range, and find the band edges, taking levels between the k-mesh's points from a like hybrid of shorter range.", "caveats": ["Where a band edge is made of d levels whose shell isn't full, DD-RSH-CAM's gap can be far too wide: by 1 to 3 eV in the monoxides from MnO to NiO (Liu et al., 2020, J. Phys.: Condens. Matter 32, 015502). In our tests it is 0.7 eV too wide in TiO₂, whose shell is empty, and in LiCoO₂, whose cobalt has no moment, it is 6.5 eV where HSE06 gives 4.2."]}, "notes": ["The DFT code calculated the crystal as relaxed in r²SCAN, with no atom moved, and made its orbitals self-consistent in the dielectric-dependent hybrid DD-RSH-CAM. Here its share of exact exchange falls from 100% at short range to 10.3% at long range, and the rest is PBE's. The share is half way down when two electrons are 0.33 Å apart.", "Where a band edge is made of d levels whose shell isn't full, DD-RSH-CAM's gap can be far too wide: by 1 to 3 eV in the monoxides from MnO to NiO (Liu et al., 2020, J. Phys.: Condens. Matter 32, 015502). In our tests it is 0.7 eV too wide in TiO₂, whose shell is empty, and in LiCoO₂, whose cobalt has no moment, it is 6.5 eV where HSE06 gives 4.2."], "values": {"band_gap_by_DD-RSH-CAM_in_eV": 2.57, "excess_of_the_least_direct_gap_over_the_band_gap_by_DD-RSH-CAM_in_eV": 0, "electronic_permittivity_by_r²SCAN": 9.74, "inverse_range_of_the_screening_in_Å⁻¹": 1.43}, "structure": {"cell": {"a": 5.751, "b": 7.904, "c": 5.516}, "sites": [["La", "4c", 0.0616, 0.25, 0.4843], ["Rh", "4a", 0, 0, 0], ["O", "4c", 0.4759, 0.25, 0.5966], ["O", "8d", 0.2004, 0.5493, 0.6951]], "relaxed_in": "r²SCAN", "starting_structure": "a measured one from the Crystallography Open Database"}, "notes_on_the_results": {"notes": ["The share at long range is the inverse of the electronic permittivity, which by perturbation theory in r²SCAN is 9.74, the mean of the principal values 9.48, 9.64 and 10.11.", "The inverse range, μ = 1.43 Å⁻¹, is fitted to the screening, as calculated at 1046 wavevectors in the random-phase approximation on r²SCAN's bands.", "Band gap in DD-RSH-CAM, with spin–orbit coupling: 2.57 eV, direct, at Γ. Without the coupling the band gap is 2.60 eV. The change that the coupling makes was found on a coarser k-mesh."]}, "run_times": {"this_calculation": ["r²SCAN DFPT permittivity and Born charges with their ground state (20 atoms, 96 k-points, further k-points of its own for the field's response): 54 s on 16 vCPUs (AMD EPYC).", "RPA@r²SCAN dielectric matrix at one q-point with its ground state (20 atoms, 2 k-points, 1,046 empty bands, 150 eV screening cutoff): 25 s on 16 vCPUs (AMD EPYC).", "DD-RSH-CAM single point, 2 runs (20 atoms): 54 s (24 k-points) and 80 s (64 k-points) on 16 vCPUs (AMD EPYC).", "DD-RSH-CAM's screened stand-in single point with band energies, 2 runs (20 atoms): 1.8 min (64 k-points, bands at 1 k-point) and 2.6 min (24 k-points, bands at 4 k-points) on 16 vCPUs.", "r²SCAN+SOC single point with band energies (20 atoms, 72 k-points, with a search for the band edges over many further k-points): 25 s on 16 vCPUs (AMD EPYC).", "DD-RSH-CAM+SOC single point (20 atoms, 24 k-points): 32 min on 16 vCPUs (AMD EPYC).", "Together these used 11 vCPU-hours."]}}